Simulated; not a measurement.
{"formula": "La3Au2Al7", "space_group": "R-3m", "property": "Mössbauer parameters", "of": {"nucleus": "197Au"}, "method": {"name": "r²SCAN", "program": "dft", "known_error": "Those of linear gold(I) were 11 to 38% too small, and those of square-planar gold(III) up to 1.9 mm/s off, most of all where the measured one is near zero."}, "notes": ["Spin–orbit coupling is left out, which can move the gradients at and beside Au. In our tests it moved some heavy elements' by next to nothing, and Bi's in Bi₂Se₃ by over half.", "The line was fitted to shifts from −1.47 to +2.45 mm/s, so one outside that range may be further off."], "structure": {"cell": {"a": 5.708, "c": 26.826}, "sites": [["La", "3a", 0, 0, 0], ["La", "6c", 0, 0, 0.1433], ["Au", "6c", 0, 0, 0.3369], ["Al", "3b", 0, 0, 0.5], ["Al", "18h", 0.1622, 0.8378, 0.2534]], "relaxed_in": "r²SCAN", "starting_structure": "a calculated one from the Alexandria database"}, "values": {"sites": {"Au": {"isomer_shift_mm_per_s": null, "quadrupole_splitting_mm_per_s": -1.65, "Vzz_1e21_V_per_m2": -15.6, "asymmetry": 0, "Vzz_axis": "along c"}}}, "ground_state": {"method": "r²SCAN", "program": "dft", "energy_above_hull_meV_per_atom": 47, "magnetic_order": "none"}, "notes_on_the_results": {"notes": ["The parameters are for atoms at rest. Velocities are for the γ ray of 77.3 keV. The splitting has the sign of eQVzz, for the ground level's tabulated quadrupole moment Q of +547 mb (Stone, IAEA, INDC(NDS)-0833, 2021).", "At Au the isomer shift comes out as +4.39 mm/s.", "By Löwdin's projections in the DFT code, Au's d orbitals hold 9.57 electrons, and dxy + dx²−y² − (dxz + dyz)/2 − dz² is +0.06, with z along the axis of Vzz. These counts move charge from anions to cations, so they compare only between sites with like neighbours, and to about 0.03 electron. A positive imbalance makes Vzz more positive, but uneven p orbitals, which aren't counted, often outweigh it.", "The isomer shift is against a source in Pt, from the density at the nucleus by a straight line that is fitted to the measured shifts of 12 sites. It misses those by nearly a fifth of their range, so the shift isn't given as a value."]}, "run_times": {"this_property": ["r²SCAN single point with electric field gradients (12 atoms, 864 k-points): 48 s on 4 vCPUs (Intel Xeon).", "r²SCAN single point with electric field gradients on a coarser k-mesh as a check (12 atoms, 392 k-points): 13 s on 4 vCPUs (Intel Xeon).", "r²SCAN single point (12 atoms, 392 k-points): 20 s on 4 vCPUs (AMD EPYC).", "Together these used 5.4 vCPU-minutes."]}}